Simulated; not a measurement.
{"property": "capture of carriers at a defect's level", "host": "monoclinic HfO₂", "formula": "HfO2", "space_group": "P2_1/c", "defect": "Nb on a site of Hf next to an interstitial H", "symbol": "Nb_Hf–H_i", "level": "(+1/0)", "series": ["Capture at the levels of Nb_Hf–H_i in monoclinic HfO₂", "Capture at the (+1/0) level of Nb_Hf in monoclinic HfO₂, alone and with a neighbouring defect", "Capture at the (+1/0) level of H_i in monoclinic HfO₂, alone and with a neighbouring defect"], "method": "Every value is calculated by DFT, and not measured, in our plane-wave PAW DFT code. Each is under its method's name: the screened hybrid HSE06; DD-r²SCAN, which is r²SCAN with a share of 1/ε∞ = 0.22 of unscreened exact exchange; the middle-range hybrid HISS; or plain r²SCAN, whose gap is too narrow. The cell has 144 sites, on r²SCAN's lattice, with one mean-value k-point and smooth cutoffs centred on 510 eV (HSE06 and HISS) and 540 eV (DD-r²SCAN and r²SCAN). Each charge's start came from a search of many sites, shapes and spins in r²SCAN and HSE06, on an earlier build. HSE06 relaxed those starts. To find two states that a downhill path joins, one charge's structure is then given the other charge and relaxed. Each method relaxed both states at those spins, and followed each along the line through the minima, with closed shells kept unpolarised. Lower electronic states were searched for at both minima's structures, and not at the other points. The points take a looser SCF tolerance than the default, which moved a test's energy by under 0.2 meV. Where the carrier leaves its orbital on the defect, the difference of the two curves is extended as a straight line. Levels have Kumagai and Oba's correction (Phys. Rev. B 89, 195205), and count from that method's own band edges. The ions beyond the cell are added, as a second vibration that a point charge displaces, to the relaxation energies, Huang–Rhys factors, light, barriers and cross-sections. Cross-sections follow Alkauskas, Yan and Van de Walle (Phys. Rev. B 90, 075202), on each method's anharmonic curves. All take HSE06's electron–phonon coupling with the bands within 26 meV of the edge, uncorrected for the cell's charge, and a point charge's Sommerfeld factor at HSE06's harmonic mean mass. That analysis is by our own code. There is no spin–orbit coupling, dispersion term, vibrational entropy or narrowing of the gap by vibrations.", "lab_check": {"result": "This kind missed most of the marks that were set before it was compared with measurements. Only its levels passed. The figures are HSE06's, mostly for Si, Ge and GaN, and no gate oxide or silicon nitride was checked.", "levels": "Passed in HSE06 and DD-r²SCAN, and missed in the other two. 55 of 57 were found, and missed by 0.13 eV on average (10% of the gap), and by up to 0.67. DD-r²SCAN's missed by 0.13, HISS's by 0.18 and r²SCAN's by 0.28. Differences within a host missed by 0.14 eV, which is 90% of their mean size, though those over 0.2 eV had the right sign in 93% of pairs. The only three in oxides (Ga₂O₃ and ZnO) were all about 0.4 eV too shallow (34 to 71% of their depth). HSE06's gaps of GaN and AlN are 8% too narrow, and the other hybrids' 5 to 16% too wide. Oxides' gaps may be further off.", "relaxation_energies": "Missed. 20 were too large by 0.17 eV on average (53% of the measured mean), as an offset and not a factor, and the other hybrids' were larger still. In GaN about 0.07 eV of that comes from how the measured ones are defined. Changes within a host were good to 28%, and those over 0.1 eV had the right sign in 96% of pairs. Ten phonon energies were 37% too low, largely as they leave out the ions beyond the cell.", "light": "Missed. All 16 energies were too low, by 0.45 eV on average (17%; DD-r²SCAN's missed by 12% and HISS's by 11%) and by up to 1.3 in ZnO, though changes over 0.2 eV within a host all had the right sign. Ten widths in GaN were within 11% on average, but their order was unreliable.", "cross_sections": "Missed badly. 30 of 44 got a value. The 16 that release under three times their relaxation energy were off by a median factor of 10, and by up to 10⁵. The other 14 were off by a median factor of about 6,000, and by up to 10¹⁰ or more, nearly all too low, as were all 7 at attractive centres.", "barriers": "Missed. The cross-sections' own had a value for only 11, which missed by 0.02 eV on average, or as much as their size. Of the 16 classical barriers on the curves, 8 were under 0.1 eV, and the rest were 0.12 to 2.3 eV. So a high barrier or a small cross-section here doesn't show that the real capture is slow."}, "known_error": "A random sample, of 69 levels of 25 defects, was repeated in HSE06 in a cell about twice as large, at one k-point. In gaps over 2 eV the levels moved by 0.3% of the gap on average, the relaxation energies by 1.5% of their mean and the barriers by 5% of theirs. In narrower gaps those were 1.3%, 7% and 27%, the last mostly in a few cases. Cross-sections typically moved under twofold, but at worst by over 10⁵ (in Ge). By the later, fuller set of those repeats, about one in nine distances between the minima, and one in seven Huang–Rhys factors, moved by 10% or more. Searching 26 crossings in all coordinates changed their barriers by about 20% of their mean, and lowered 5 by over 0.1 eV. In a small cell, VASP's HSE06 repeated 172 sums of the two relaxation energies to 0.3% of their mean in the wider gaps, and to 0.5% in the narrower. In one more it ended in another electronic state, and was 55% higher. A barrier that rests on an extended curve is rough. Searching 61 defects again, with three times the random moves, found a lower state at 7 of their 183 stable charges (4%).", "definitions": "Q is the mass-weighted distance along the straight line from the higher charge's minimum (x = 0) to the lower's (x = 1). A charge's relaxation energy is its energy at the other's structure above its own minimum. Its phonon energy is from the cell's curvature along Q about that minimum, and its Huang–Rhys factor counts the phonons in its relaxation. A barrier on the curves is the least classical energy at which the two states meet, with the carrier at its band's edge. Tunnelling or a crossing off the line can make a real activation energy far lower, and a repulsive centre's field adds to it. Marcus's is (released − λ)²/4λ, for the mean relaxation energy λ, where the two are within twofold. A capture is inverted if it releases more than the final charge's relaxation energy. Light's energies are vertical ones, between the level and that band's edge. They're given where they lie in the gap and both charges keep the carrier on the defect, and don't show that it glows. A width is at half height, for a Gaussian. It takes one vibration along the line for all those in the cell, and so is narrower than they would give wherever soft and stiff ones both take part. A cross-section is for direct capture by many phonons alone, into one final structure, and is the coefficient over √(3kT/m), with the density-of-states mass. It leaves out capture through excited or hydrogen-like states, other vibrations, Auger capture and light, so a real one can be far larger. The carrier is taken to be in its band, though many oxides trap holes by themselves. A host's atom between the sites, with an empty site beside it, has sometimes just swung aside by about 1 Å, with its bonds whole. A small v is a vacancy.", "notes_with_values_in_HSE06_unless_they_name_another_method": ["In this host HSE06 traps a hole with no defect, about 0.11 eV from its band's edge. So a defect binds one only by as much as its level is deeper than that.", "Some of these results are doubtful; see the notes after them."], "band_gap_eV": {"HSE06": 5.72, "DD-r²SCAN": 6.58, "HISS": 6.58, "r²SCAN": 4.59}, "level_above_valence_band_eV": {"HSE06": 3.53, "DD-r²SCAN": 4.02, "HISS": 4.35, "r²SCAN": 2.54}, "distance_between_the_minima_u½Å": {"HSE06": 4.72, "DD-r²SCAN": 4.69, "HISS": 4.6, "r²SCAN": 4.8}, "longest_move_of_an_atom_Å": {"HSE06": 1.13, "DD-r²SCAN": 1.14, "HISS": 1.16, "r²SCAN": 1.1}, "part_of_each_relaxation_energy_from_ions_beyond_the_cell_eV": 0.28, "states": [{"charge": 1, "net_spin_μB": 1, "structure_in_HSE06": "One Nb lies on a 7-fold site of Hf, with 7 O at 2.00 to 2.26 Å. One H lies between the sites, with 1 O at 0.97 Å. Those two atoms are 2.95 Å apart.", "relaxation_energy_eV": {"HSE06": 2.83, "DD-r²SCAN": 2.96, "HISS": 3.33, "r²SCAN": 2.37}, "phonon_energy_meV": {"HSE06": 89, "DD-r²SCAN": 94, "HISS": 98, "r²SCAN": 84}, "Huang_Rhys_factor": {"HSE06": 32.0, "DD-r²SCAN": 32.0, "HISS": 34.0, "r²SCAN": 28.0}}, {"charge": 0, "net_spin_μB": 0, "structure_in_HSE06": "One Nb lies on a 7-fold site of Hf, with 1 H at 1.69 Å and 7 O at 1.96 to 2.28 Å. One H lies between the sites, with 1 Nb at 1.69 Å, 6 O at 2.09 to 2.39 Å and 1 Hf at 2.49 Å. Those two atoms are 1.69 Å apart.", "relaxation_energy_eV": {"HSE06": 2.37, "DD-r²SCAN": 2.55, "HISS": 2.28, "r²SCAN": 2.45}, "phonon_energy_meV": {"HSE06": 78, "DD-r²SCAN": 80, "HISS": 84, "r²SCAN": 73}, "Huang_Rhys_factor": {"HSE06": 30.0, "DD-r²SCAN": 32.0, "HISS": 27.0, "r²SCAN": 33.0}}], "electron_capture": {"reaction": "Nb_Hf–H_i(+1) + e⁻ → Nb_Hf–H_i(0)", "centre": "attractive", "energy_released_eV": {"HSE06": 2.19, "DD-r²SCAN": 2.56, "HISS": 2.23, "r²SCAN": 2.04}, "barrier_on_the_curves_eV": {"HSE06": 0.03, "DD-r²SCAN": 0.0, "HISS": 0.0}, "Marcus's_barrier_eV": {"HSE06": 0.02, "DD-r²SCAN": 0.0, "HISS": 0.03, "r²SCAN": 0.01}, "absorbed_light_that_frees_the_carrier_eV": {"HSE06": 5.02, "DD-r²SCAN": 5.52, "HISS": 5.56, "r²SCAN": 4.41}, "doubts_on_the_cross_section": "A value over 2.7e-14 cm² passes what s-wave scattering allows at 300 K, so it only shows that the capture is very fast.", "direct_multiphonon_cross_section_at_300_K_cm²": {"HSE06": 1.2e-12, "DD-r²SCAN": 1.5e-12, "HISS": 2.5e-12, "r²SCAN": 3.1e-15}, "its_range_among_the_hybrids_in_decades": 0.3, "in_HSE06": {"coupling_eV_per_u½Å": 0.048, "coupling_taken_at": "Nb_Hf–H_i(0)", "Sommerfeld_factor_at_300_K": 10.0, "coefficient_at_300_K_cm³_per_s": 1.1e-05, "cross_section_cm²": {"150 K": 2.4e-12, "450 K": 7.6e-13}, "its_activation_energy_near_300_K_eV": -0.03}}, "hole_capture": {"reaction": "Nb_Hf–H_i(0) + h⁺ → Nb_Hf–H_i(+1)", "centre": "neutral", "energy_released_eV": {"HSE06": 3.53, "DD-r²SCAN": 4.02, "HISS": 4.35, "r²SCAN": 2.54}, "barrier_rests_on_an_extended_curve_in": "r²SCAN", "barrier_on_the_curves_eV": {"r²SCAN": 0.01}, "Marcus's_barrier_eV": {"HSE06": 0.08, "DD-r²SCAN": 0.14, "HISS": 0.21, "r²SCAN": 0.0}, "emitted_light_eV": {"HSE06": 0.7, "DD-r²SCAN": 1.06, "HISS": 1.01, "r²SCAN": 0.18}, "its_width_at_0_K_eV": {"HSE06": 0.53, "DD-r²SCAN": 0.55, "HISS": 0.58}, "absorbed_light_that_frees_the_carrier_eV": {"DD-r²SCAN": 6.57}, "doubts_on_the_cross_section": "In HSE06, DD-r²SCAN and HISS the curves cross close to the minimum at which the coupling was taken, where a coupling that is linear in the move vanishes, so the cross-section may be off tenfold or more, mostly by being too small.", "direct_multiphonon_cross_section_at_300_K_cm²": {"HSE06": 1.8e-17, "DD-r²SCAN": 7.8e-19, "HISS": 1.9e-18}, "its_range_among_the_hybrids_in_decades": 1.4, "in_HSE06": {"coupling_eV_per_u½Å": 0.04, "coupling_taken_at": "Nb_Hf–H_i(0)", "Sommerfeld_factor_at_300_K": 1.0, "coefficient_at_300_K_cm³_per_s": 1.2e-10, "cross_section_cm²": {"150 K": 2.1e-17, "450 K": 2.1e-17}, "its_activation_energy_near_300_K_eV": 0.0}}, "agreement_between_methods": {"the_level_lies": {"in the gap's upper half": "HSE06, DD-r²SCAN, HISS and r²SCAN"}, "the_lower_barrier_on_the_curves_is": {"the electron's": "HSE06, DD-r²SCAN and HISS", "the hole's": "r²SCAN"}, "the_electron's_capture_is": {"not inverted": "HSE06, HISS and r²SCAN", "inverted": "DD-r²SCAN"}, "the_hole's_capture_is": {"inverted": "HSE06, DD-r²SCAN, HISS and r²SCAN"}, "range_of_λ_among_the_hybrids_as_percent_of_its_mean": 8}, "atoms_in_HSE06": {"orbital_that_takes_the_carrier": "By Löwdin's projections at x = 0.5 and one k-point, which can make like atoms differ, it has 41% on Nb1 (mostly d), 22% on H1 (mostly s) and 11% on O1 (mostly p), and 1% on the half of the atoms that is furthest from the defect.", "bonds_and_near_distances_that_change_most_Å_from_+1_to_0": ["Nb1–H1 2.951 → 1.689", "O1–H1 0.974 → 2.189", "Hf1–H1 2.363 → 2.930", "O1–Hf3 2.286 → 2.128", "Hf2–O1 2.198 → 2.043", "Hf2–H1 2.630 → 2.488"], "columns": "atom | place at x = 0, in Å from the defect's middle | move to x = 1, in Å | moments at x = 0 and 1, in μB | Bader charges likewise", "nearest_atoms": ["Nb1 | 0.58 0.14 -1.35 | -0.06 -0.04 0.12 | 0.77 0.00 | 2.56 2.71", "H1 | -0.58 -0.14 1.35 | 0.35 0.13 -1.07 | 0.00 0.00 | 0.60 -0.29", "O1 | -0.95 0.61 1.85 | -0.15 0.25 0.23 | 0.00 0.00 | -1.33 -1.36", "O2 | -1.56 -1.78 1.02 | -0.02 -0.06 0.01 | 0.00 0.00 | -1.37 -1.36", "O3 | -0.53 1.63 -0.62 | 0.04 0.16 -0.15 | 0.02 0.00 | -1.32 -1.30", "O4 | -1.06 -1.01 -1.60 | -0.03 0.04 0.03 | 0.02 0.00 | -1.32 -1.29", "O5 | -0.15 0.77 -3.19 | -0.01 -0.02 0.05 | 0.02 0.00 | -1.32 -1.32", "O6 | 2.14 1.22 -2.29 | -0.01 -0.01 0.04 | 0.01 0.00 | -1.38 -1.38", "O7 | 1.18 -1.35 0.11 | 0.13 -0.04 -0.06 | 0.03 0.00 | -1.39 -1.36", "O8 | 1.67 -1.43 -2.52 | -0.02 0.00 0.02 | 0.01 0.00 | -1.39 -1.39", "O9 | 1.74 1.16 0.31 | 0.02 -0.01 -0.01 | 0.01 0.00 | -1.39 -1.38", "O10 | 0.79 -1.43 2.71 | 0.01 0.00 -0.03 | 0.00 0.00 | -1.41 -1.41", "Hf1 | -2.90 -0.37 1.74 | 0.15 0.06 0.01 | 0.00 0.00 | 2.76 2.77", "Hf2 | 0.24 2.36 1.26 | -0.09 -0.12 0.00 | 0.01 0.00 | 2.78 2.77", "Hf3 | -0.26 0.07 3.96 | -0.02 0.05 -0.06 | 0.00 0.00 | 2.77 2.77"]}, "curves_in_HSE06": {"columns": "x | Q in u½Å | the cell's energy in eV above its own minimum, of Nb_Hf–H_i(+1) | of Nb_Hf–H_i(0). Brackets mark a point that the curve leaves out, as one charge's electrons are changing their state there or before it, and a dash one that wasn't obtained.", "points": ["-0.31 | -1.46 | 2.511 | 4.667", "-0.22 | -1.06 | 1.383 | 3.530", "-0.15 | -0.71 | 0.611 | 2.745", "-0.09 | -0.41 | 0.193 | 2.312", "0.00 | 0.00 | 0.000 | 2.083", "0.10 | 0.47 | 0.206 | 2.200", "0.20 | 0.94 | 0.684 | 2.449", "0.30 | 1.42 | 1.207 | 2.522", "0.40 | 1.89 | 1.568 | 2.313", "0.50 | 2.36 | 1.724 | 1.919", "0.60 | 2.83 | 1.781 | 1.426", "0.70 | 3.31 | 1.838 | 0.916", "0.80 | 3.78 | 1.955 | 0.462", "0.90 | 4.25 | 2.174 | 0.131", "1.00 | 4.72 | 2.549 | 0.000", "1.11 | 5.23 | 3.209 | 0.198", "1.18 | 5.58 | 3.907 | 0.638", "1.26 | 5.94 | (4.903) | 1.444", "1.33 | 6.28 | (6.189) | 2.654"]}, "host_crystal": {"primitive_cell_Å": ["5.1136 0.0000 -0.0068", "0.0000 5.1816 0.0000", "-0.8647 0.0000 5.2237"], "supercell_matrix": [[-1, 2, -1], [1, 2, 1], [2, -1, -1]], "nearest_image_Å": 12.4, "means_over_directions_in_r²SCAN": {"optical_permittivity": 4.55, "static_permittivity": 17.6, "mean_longitudinal_optical_phonon_meV": 83}, "masses_of_one_band_and_valley_in_HSE06": {"electron": {"density_of_states": 1.6, "harmonic_mean": 1.3}, "hole": {"density_of_states": 3.1, "harmonic_mean": 2.7}}}, "notes_on_the_results": {"notes_with_values_in_HSE06_unless_they_name_another_method": ["This Nb_Hf–H_i(+1) lies 0.04 eV above the lowest that was found at that charge. The level between the two charges' lowest states is at 3.57 eV from the valence band's edge.", "At the other charge's structure Nb_Hf–H_i(0) has a lower electronic state than the one whose values are given: by 0.68 eV in HSE06 (net spin 2 μB), 0.94 eV in DD-r²SCAN (net spin 2 μB), 0.78 eV in HISS (net spin 2 μB) and 0.66 eV in r²SCAN (net spin 2 μB).", "When the lowest Nb_Hf–H_i(+1) was given an electron, it relaxed to a state 1.31 eV above the lowest Nb_Hf–H_i(0).", "In HSE06, DD-r²SCAN, HISS and r²SCAN a curve has a hump between the minima, so the straight line is a poor path, and its barriers, phonon energies and cross-sections may be far off."]}, "run_times": ["HSE06 relaxation and search for lower electronic states in our DFT code, 4 runs (145 atoms): 33 to 68 s each on one H100.", "HSE06 in our DFT code: both charges' relaxations, the points of both curves, and the searches for lower electronic states (145 atoms): 394 s on one H100.", "HSE06 relaxation of the perfect supercell, and band edges in the primitive cell, in our DFT code (144 atoms): 19 s on one H200.", "HSE06 electron–phonon couplings with the band edges in our DFT code (145 atoms): 72 s on one H100.", "DD-r²SCAN in our DFT code: both charges' relaxations, the points of both curves, and the searches for lower electronic states (145 atoms): 471 s on one H100.", "DD-r²SCAN relaxation of the perfect supercell, and band edges in the primitive cell, in our DFT code (144 atoms): 17 s on one H200.", "HISS in our DFT code: both charges' relaxations, the points of both curves, and the searches for lower electronic states (145 atoms): 506 s on one H100.", "HISS relaxation of the perfect supercell, and band edges in the primitive cell, in our DFT code (144 atoms): 49 s on one H200.", "r²SCAN in our DFT code: both charges' relaxations, the points of both curves, and the searches for lower electronic states (145 atoms): 1,613 s on 32 vCPUs (AMD EPYC 9755).", "r²SCAN relaxation of the perfect supercell, and band edges in the primitive cell, in our DFT code (144 atoms): 20 s on 32 vCPUs (AMD EPYC)."]}